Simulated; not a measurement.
{"formula": "Ca5Mg2Zn", "space_group": "Pbam", "property": "relaxed structure and formation energy", "method": {"name": "r²SCAN", "program": "dft", "known_error": "On alloys and other crystals with few anions or none in our tests, it missed measured formation enthalpies by 0.05 eV per atom and volumes by 1.5% on average. Its competing phases and elements may have used any of our builds. Put on one zero, their energies agreed within 0.13 meV per atom in nine of ten, but about one magnetic run in fifty ended in another state."}, "notes": ["A learned potential took the relaxation's first steps, and DFT finished it. No distortion of lower symmetry was looked for, except any that an order of spins or orbitals brings, so the crystal may be unstable against one.", "The hull is built from a list of measured and predicted phases of these elements, in the same method. Most of those were relaxed by a learned potential and then loosely by DFT, which in a few left the potential's cell as it was.", "The states at the Fermi level are averaged over about 0.1 eV.", "A label such as Ca1 counts that element's sites, in the structure's order.", "The formation energy is relative to fcc Ca, hcp Mg and hcp Zn.", "Our list of phases has no other structure of this formula, so none was compared."], "values": {"formation_energy_eV_per_atom": -0.073, "energy_above_hull_meV_per_atom": 42, "cohesive_energy_eV_per_atom": 1.99, "band_gap_eV": 0.0, "states_at_fermi_level_per_eV_per_atom": 0.82, "unenhanced_sommerfeld_coefficient_mJ_per_K2_per_mol_of_atoms": 1.93, "density_g_per_cm3": 2.01, "volume_Å3_per_atom": 32.43, "magnetic_order": "none", "dimensions_of_bonding": 3, "is_polar": false, "nearest_neighbours_Å": {"Ca–Zn": 3.07, "Ca–Mg": 3.4}, "neighbours": {"Ca1": "4 Mg at 3.48 Å, 2 Zn at 3.52 Å and 8 Ca (4 at 3.84, 2 at 3.85 and 2 at 4.05 Å)", "Ca2": "1 Zn at 3.07 Å, 4 Mg (2 at 3.40 and 2 at 3.77 Å) and 8 Ca at 3.61 to 4.05 Å", "Ca3": "2 Zn at 3.26 Å, 4 Mg at 3.43 to 3.71 Å and 7 Ca at 3.55 to 3.99 Å", "Mg": "10 Ca at 3.40 to 3.77 Å", "Zn": "8 Ca (2 at 3.07, 4 at 3.26 and 2 at 3.52 Å) [cube]"}, "lowest_mixture_of_other_formulas": [{"formula": "Ca4MgZn", "space_group": "F-43m", "share_of_atoms": 0.75, "formation_energy_eV_per_atom": -0.121, "structure_is_by_analogy": true}, {"formula": "CaMg2", "space_group": "P6_3/mmc", "share_of_atoms": 0.188, "formation_energy_eV_per_atom": -0.131, "structure_is_from": "the Materials Project"}, {"formula": "Ca", "share_of_atoms": 0.062}], "energy_above_that_mixture_meV_per_atom": 42}, "structure": {"cell": {"a": 7.044, "b": 13.499, "c": 5.458}, "sites": [["Ca", "2a", 0, 0, 0], ["Ca", "4g", 0.1089, 0.2797, 0], ["Ca", "4h", 0.1668, 0.5987, 0.5], ["Mg", "4h", 0.1467, 0.8594, 0.5], ["Zn", "2c", 0, 0.5, 0]], "relaxed_in": "r²SCAN", "before_relaxation": {"source": "a calculated one from the Alexandria database", "space_group": "Pbam", "cell": {"a": 7.017, "b": 13.515, "c": 5.449}, "sites": [["Ca", "2a", 0, 0, 0], ["Ca", "4g", 0.1097, 0.2779, 0], ["Ca", "4h", 0.1671, 0.5998, 0.5], ["Mg", "4h", 0.1481, 0.8603, 0.5], ["Zn", "2c", 0, 0.5, 0]]}}, "notes_on_the_results": {"notes": ["No moments survive from a start with parallel spins."]}, "run_times": {"relaxation_and_ground_state": ["The learned potential PET-MAD, first guess at the structure, which DFT may not use (16 atoms): 9 s on 4 vCPUs (AMD EPYC).", "r²SCAN single point, 2 runs (16 atoms): 21 s (60 k-points, light settings) and 41 s (24 k-points, spin-polarised) on 4 vCPUs (Intel Xeon).", "r²SCAN single point, 2 runs (16 atoms): 17 s (180 k-points) and 19 s (60 k-points, spin-polarised, light settings) on 16 vCPUs (Intel Xeon).", "r²SCAN relaxation (16 atoms, 80 k-points, 4 steps): 29 s on 16 vCPUs (Intel Xeon).", "r²SCAN single point with band energies (16 atoms, 80 k-points, bands at 100 k-points): 12 s on 16 vCPUs (Intel Xeon).", "Together these used 25 vCPU-minutes."]}}